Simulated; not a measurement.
{"formula": "PtB", "space_group": "I4/mmm", "property": "plasma frequency and Fermi velocity", "method": {"name": "r²SCAN", "program": "The DFT code and BoltzTraP2 26.3.1", "known_error": "In our tests on 28 metals, its plasma frequencies missed the measured ones by 13% in the median and were mostly too high, most of all in the magnets Fe and FeSn, at 1.7 and 2.6 times the measured."}, "notes": ["BoltzTraP2 interpolated the bands from 301 irreducible k-points. The sums over the Fermi surface are at 300 K, without spin–orbit coupling. The plasma frequency is Drude's, unscreened. All electrons are taken to have one mean free path λ, which isn't calculated. Correlations that make electrons heavier are left out."], "structure": {"cell": {"a": 3.817, "c": 7.508}, "sites": [["Pt", "4d", 0, 0.5, 0.25], ["B", "4e", 0, 0, 0.1137]], "relaxed_in": "r²SCAN", "starting_structure": "a calculated one from the Alexandria database"}, "values": {"plasma_frequency_eV": 3.63, "rms_fermi_velocity_1e5_m_per_s": 8.87, "resistivity_times_mean_free_path_1e-16_ohm_m2": 35.1, "lowest_plasma_frequency_eV": 2.54, "highest_plasma_frequency_eV": 4.06, "resistivity_times_mean_free_path_along_best_axis_1e-16_ohm_m2": 29.5, "resistivity_times_mean_free_path_along_worst_axis_1e-16_ohm_m2": 56.0}, "ground_state": {"method": "r²SCAN", "program": "dft", "energy_above_hull_meV_per_atom": 0, "magnetic_order": "none"}, "notes_on_the_results": {"notes": ["The plasma frequency is 4.06 eV in the ab plane and 2.54 along c, with a root mean square of 3.63. On their own k-mesh, these sums have 0.088 states per eV and atom at the Fermi level.", "The resistivity times λ is 29.5 × 10⁻¹⁶ Ω m² in the ab plane and 56.0 along c, with a harmonic mean of 35.1."]}, "run_times": {"this_property": ["r²SCAN single point with band energies, 3 runs (4 atoms, 800 k-points): from 8 s (bands at 163 k-points) to 12 s (bands at 301 k-points) on 4 vCPUs (AMD EPYC), summing to 30 s.", "BoltzTraP2, band interpolation and Boltzmann transport, 2 runs (4 atoms, 4 bands): 6 s (163 irreducible k-points) and 6 s (301 irreducible k-points) on 4 vCPUs (AMD EPYC).", "Together these used 2.8 vCPU-minutes."]}}